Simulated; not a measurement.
{"formula": "CoV2O6·2H2O", "space_group": "Pnma", "property": "orbital make-up of the electronic states", "method": {"name": "r²SCAN+U (U = 2.3 eV on Co and 1 eV on V), with Löwdin's projections of the states", "program": "our DFT code", "known_error": "In our tests on eleven compounds of Cr to Ni, VASP's U, which acts on other orbitals than our DFT code's, gave the d states 1 to 9 points more of the valence edge, in one made the lowest empty state another band's, and moved the d states' centre up by up to 0.4 eV and the anion's p down by up to 0.6 in the five where those were compared, while another choice of orbitals often changes a share by 10 to 60% of itself."}, "notes": ["Our DFT code projects the states on free atoms' orbitals, made orthogonal by Löwdin's method, and our own script averages over energy, so counts and shares are approximate.", "A shell's centre is the mean energy of the middle 80% of its filled states, over all its element's atoms, and its marks are the means around their 10% and 90% points. Its count includes its share of the bonds, so a formally empty shell has one too.", "What a shell has below the lowest energy that is counted, as in the 2s bands of N, O and F, is left out, so its count can be short.", "Energies are from the valence-band top, and states are counted down to −12 eV. A shell may have gaps between its marks, so its centre is a mean and needn't be a level. Weight in a distant band can pull a mark far out, and the centre too.", "The U lowers the filled states of the shell that it acts on and raises the empty ones, so these figures depend on its size.", "The shares of the highest filled and the lowest empty state are means over any states that are degenerate with them. Those within 0.3 eV can differ, since a flatter band nearby can outweigh that state.", "The rest of the states lies in shells that aren't named, such as most elements' outer s, or in no orbital, as between the atoms. Most metals' empty p shells aren't projected on, so their neighbours' counts and shares take in part of that weight.", "The remaining notes are on the crystal's structure and ground state.", "In our tests on oxides, the gap in r²SCAN with a U missed measured ones by 0.5 eV on average, and was about as often too wide as too narrow.", "r²SCAN+U can choose the wrong magnetic order, or give one to a crystal that really has none."], "caution": "The crystal's structure or ground state is in some doubt; see the notes after the results.", "values": {"filled_shells": {"Co 3d": {"electrons_per_atom": 7.1, "centre_eV": -2.2, "lower_mark_eV": -5.1, "upper_mark_eV": 0.0}, "V 3d": {"electrons_per_atom": 2.9, "centre_eV": -3.9, "lower_mark_eV": -5.1, "upper_mark_eV": -1.9}, "O 2p": {"electrons_per_atom": 4.9, "centre_eV": -3.3, "lower_mark_eV": -6.3, "upper_mark_eV": -1.3}, "H 1s": {"electrons_per_atom": 0.3, "centre_eV": -7.67, "lower_mark_eV": -8.1, "upper_mark_eV": -4.8}}, "shares_within_0.3_eV_of_the_valence_band_top_percent": {"Co 3d": 77, "O 2p": 17, "V 3d": 5, "the rest": 1}, "shares_within_0.3_eV_of_the_conduction_band_bottom_percent": {"V 3d": 73, "O 2p": 20, "Co 3d": 3, "the rest": 4}, "shares_of_the_highest_filled_state_percent": {"Co 3d": 75, "O 2p": 20, "V 3d": 4, "the rest": 1}, "shares_of_the_lowest_empty_state_percent": {"V 3d": 76, "O 2p": 18, "Co 3d": 2, "H 1s": 1, "the rest": 4}}, "structure": {"cell": {"a": 5.59, "b": 10.695, "c": 11.789}, "sites": [["Co", "4c", 0.0174, 0.25, 0.0394], ["V", "8d", 0.1917, 0.5301, 0.1736], ["O", "4c", 0.1922, 0.25, 0.3739], ["O", "4c", 0.3456, 0.25, 0.9476], ["O", "8d", 0.0048, 0.0703, 0.7113], ["O", "8d", 0.1198, 0.6131, 0.0624], ["O", "8d", 0.1662, 0.1204, 0.1447], ["H", "4c", 0.0429, 0.25, 0.4157], ["H", "4c", 0.161, 0.25, 0.2933], ["H", "8d", 0.1138, 0.678, 0.4006]], "relaxed_in": "r²SCAN+U (U = 2.3 eV on Co and 1 eV on V)", "starting_structure": "a measured one from the Crystallography Open Database"}, "ground_state": {"method": "r²SCAN+U", "program": "our DFT code", "energy_above_hull_meV_per_atom": 0, "magnetic_order": "antiferromagnetic", "kind_of_order_is_decided_in_this_method": false}, "notes_on_the_results": {"notes": ["The remaining notes are on the crystal's structure and ground state.", "The magnetic order is undecided, since the lowest states are too close to rank with confidence.", "The gap depends on the order: in r²SCAN+U and on the same k-points, another state, with a net moment of 1.5 μB per formula unit, has a gap that is 0.07 eV narrower.", "The electrons with a U may settle in several states, and this is the lowest that a search found in this cell."]}, "run_times": {"this_property": ["Our DFT code, r²SCAN+U single point with density of states (60 atoms, 45 k-points, 300-point k-mesh for the density of states, spin-polarised): 9.5 min on 16 vCPUs (AMD EPYC)."]}}